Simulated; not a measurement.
{"formula": "Sc4Pd3Pt2", "space_group": "C2/m", "property": "optical response and colour of a metal", "method": {"name": "r²SCAN", "program": "dft", "known_error": "In our tests on 21 metals, its reflectance near 633 nm missed the measured one by 4 percentage points in the median, but by 19 to 28 in copper, TiN and AuAl₂, and in an earlier test by 38 in VN."}, "notes": ["The spectrum is that of independent particles, without local fields or spin–orbit coupling. The free electrons' damping isn't calculated, but taken as 0.1 eV. The transitions between bands are smeared by 0.1 eV, and their lifetimes, which would smooth peaks and dips, are left out.", "A reflectance is a flat surface's at normal incidence, and the colour is that of its mirror reflection in daylight. They and ε are means over polarisations. The film is free-standing and has that mean ε, and the sunlight is AM1.5G. The sphere is far smaller than the wavelength, and a value for a range is a mean over photon energy.", "The lowest plasmon is taken as the first energy at which ε₁ rises through zero with an ε₂ under 2, or under 5 if that zero is sharp. The strongest peak of energy loss can lie far higher. Over 8 eV ε₁ often grazes zero, so the plasmon can be many eV wide, and another zero could have counted. Its energy hasn't been tested against measurement."], "values": {"unscreened_plasma_energy_of_free_electrons_eV": 3.81, "least_unscreened_plasma_energy_over_polarisations_eV": 3.44, "polarisation_of_plasmon_and_onset": "in the direction in which the crystal conducts best", "lowest_plasmon_eV": 11.47, "interband_onset_eV": null, "reflectance_percent": {"450 nm": 37, "550 nm": 44, "633 nm": 50, "650 nm": 51}, "permittivity_at_633_nm": {"ε1": -2.2, "ε2": 13}, "interband_ε2": {"0.5 eV": 70, "0.75 eV": 50, "1 eV": 34, "1.25 eV": 26, "1.5 eV": 18, "2 eV": 12, "3 eV": 9.6, "5 eV": 11}, "plasmonic_quality_−ε1/ε2_at_633_nm": 0.18, "colour_CIELAB": {"L*": 72, "a*": 2, "b*": 8, "C*": 9}, "sunlight_absorbed_by_an_opaque_piece_percent": 44, "daylight_through_a_10_nm_film_percent": 37, "width_of_hyperbolic_range_eV": 0.0, "absorption_of_a_small_sphere_in_water_um2_per_um3": {"400 to 700 nm": 20, "700 to 1350 nm": 6.4}, "mean_interband_ε2_from_800_to_2500_nm": 37}, "structure": {"cell": {"a": 8.407, "b": 4.315, "c": 8.67, "beta": 97.32}, "sites": [["Sc", "4i", 0.0324, 0, 0.3357], ["Sc", "4i", 0.3429, 0, 0.114], ["Pd", "2a", 0, 0, 0], ["Pd", "4i", 0.3416, 0, 0.4405], ["Pt", "4i", 0.3158, 0, 0.788]], "relaxed_in": "r²SCAN", "starting_structure": "a calculated one from the Alexandria database"}, "ground_state": {"method": "r²SCAN", "program": "dft", "energy_above_hull_meV_per_atom": 72, "magnetic_order": "none"}, "notes_on_the_results": {"notes": ["The free electrons' plasma energy is 3.81 eV (4.4 at 36° from a, 3.5 at 43° from c and 3.4 along b). The plasmon is given for light polarised in the direction in which the crystal conducts best. That polarisation's ε₁ first rises through zero at 2.03 eV, but with an ε₂ of 9.7 that is too damped to count as a plasmon. The lowest zero that is sharp, or has little loss, is the plasmon at 11.47 eV.", "Up to 8 eV, the mean ε₂ of the transitions between bands has a local peak of 14 at 4.4 eV. For light polarised in the direction in which the crystal conducts best, the ε₂ of the transitions between bands is already over 1 at 0.3 eV, the lowest energy that is looked at, so no onset is given. A clear window, in which it stays under 1 just above the plasmon, is looked for only where the plasmon lies under 5 eV.", "At 633 nm, by axis, ε is −4.0 + 14i at 21° from c, −2.1 + 15i along b and −0.66 + 9.7i at 13° from a. Depending on the polarisation, the reflectance runs from 43 to 54%, a contrast of 11 points.", "The absorption of a small sphere of it in water has no strong, clear peak between 0.5 and 5 eV, but rises to 46 μm² per μm³ by 5 eV. The sphere's plasmon needs ε₁ near −3.5 and a small ε₂.", "From 2.00 eV to 2.48 eV, ε₁ is negative for one polarisation and positive for another, and that is the widest of several such stretches. But to count as hyperbolic it has to be larger in size than ε₂ in both, and no such range is 0.05 eV wide. Within that stretch it comes nearest at 2.21 eV, where ε is −2.0 + 11i at 22° from c and 1.9 + 9.9i at 15° from a."]}, "run_times": {"this_property": ["r²SCAN single point with independent-particle optics (9 atoms, 384 k-points, 192-point k-mesh for the optics, 160 bands, k·p interpolation between the k-points): 2.5 min on 4 vCPUs (AMD EPYC)."]}}